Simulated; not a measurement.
{"formula": "BaLaSi", "space_group": "Pnma", "property": "magnetic ground state among collinear orders", "method": {"name": "r²SCAN", "program": "dft", "known_error": "On metals with no moment on V to Ni or in an f shell in our tests, it told rightly whether a magnet has a net moment or is an antiferromagnet in 4 of 7, gave moments to 7 of 18 that have no magnetic order, and made weak magnets' moments several times too large. Its competing phases and elements may have used any of our builds. Put on one zero, their energies agreed within 0.13 meV per atom in nine of ten, but about one magnetic run in fifty ended in another state."}, "notes": ["The moments are spins alone, and a site's is that within a sphere whose radius is about 0.4 of its atom's shortest bond.", "The polarisation is averaged over about 0.1 eV.", "r²SCAN can give a metal moments that are too large, or that the real one lacks, and can choose the wrong order."], "caution": "Some of these results are doubtful; see the notes after them.", "structure": {"cell": {"a": 8.91, "b": 5.261, "c": 8.671}, "sites": [["Ba", "4c", 0.0153, 0.25, 0.1777], ["La", "4c", 0.1535, 0.25, 0.5998], ["Si", "4c", 0.3031, 0.25, 0.921]], "relaxed_in": "r²SCAN", "starting_structure": "a calculated one from the Alexandria database"}, "values": {"magnetic_order": "ferromagnetic", "kind_of_order_is_decided_in_this_method": true, "net_moment_μB_per_formula_unit": 0.86, "magnetisation_T": 0.099, "site_moments_μB": {"Ba": 0.14, "La": 0.17}, "spin_polarisation_at_fermi_level_percent": 27, "list_of_orders": [{"order": "parallel spins", "energy_meV_per_magnetic_atom": 0}, {"order": "no moments", "energy_meV_per_magnetic_atom": 43}]}, "ground_state": {"method": "r²SCAN", "program": "dft", "energy_above_hull_meV_per_atom": 49}, "notes_on_the_results": {"notes": ["By their coarse meshes of k-points, the list's energies can be several meV off.", "This is the lowest state found from ten collinear starts. The list's distances and energies, per La, are from rougher runs with fewer k-points, on the structure relaxed from parallel spins. With the two compared states relaxed and with the full k-points, the best other state lies 22 meV per La higher. Most of the moment lies outside the spheres of the atoms that count as magnetic, so these energies aren't couplings between those atoms' spins.", "It isn't a half-metal: the minority spin has a gap of 0.44 eV, but the Fermi level lies 0.29 eV above it."]}}